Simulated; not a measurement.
{"material": "amorphous Zr₀.₆Ta₀.₄O₂.₂ on GaP", "family": "amorphous insulators on silicon, germanium and other cubic channels", "design": {"channel": "GaP", "host": "Zr", "guest": "Ta", "share": 0.4, "nitrogen": 0}, "what": "one periodic stack of amorphous Zr₀.₆Ta₀.₄O₂.₂ and GaP(001), with two interfaces", "formula": "Ga48Ta14Zr21O89P40", "method": "A stack is periodic, with two abrupt interfaces on GaP(001), and has no native oxide, interlayer, hydrogen or fixed charge. Both of the channel's faces end in Ga. The insulator has just enough extra anions to take the electrons of the faces' cut bonds. The insulator was melted and quenched between the faces by the learned potential PET-MAD, with every mass set to 25 u, under restraints that keep the channel whole, its back bonds free of anions, the anions apart and the film unpolarised. Then r²SCAN relaxed it for up to about eight steps at one k-point, with the channel's inner planes held, and lined up the two sides by the potentials at their atoms. The insulator's edges are medians over 6 cells of the glass alone, which PET-MAD quenched and r²SCAN relaxed. They are from PBE0 with 1/ε∞ of exact exchange, in one snapshot of PET-MAD's zero-point and 300 K vibrations. The channel's edges are HSE06's at r²SCAN's lattice, with the valence edge raised as spin–orbit coupling raises r²SCAN's. The code is our DFT code, but for the channel's lattice and spin–orbit shift and the glass's ε∞, which are VASP's.", "check_against_measurements": {"summary": "This method failed its check, against internal photoemission from one group on 12 channels and photoemission from seven groups on silicon. Between channels, a change in the insulator's conduction edge over the channel's valence edge was 0.68 eV off (root mean square), where 0.5 was allowed and predicting no change gives 0.70. A change of insulator was 0.69 eV off for electrons, against 0.64, and 0.87 for holes, against 0.92. Without silica, both were about twice as far off as predicting no change. Against internal photoemission, the conduction edges of insulators other than silica lay 0.5 eV too low on silicon, on average, and 0.5 eV too high on germanium. Barriers for holes were 0.7 eV too high on average, and Al₂O₃'s and HfO₂'s on silicon 0.9 to 2.3 eV too high. Nine of the alloy channels weren't compared, SiGe among them. The channel's gap, which the barrier for electrons subtracts, is unchecked, as are the density, the permittivity and the bonds.", "properties": {}}, "caveats": ["The potential feels no long-range field, and it sets where the ions near the interface end up, and so the interface's dipole. Melting eight pairs again in r²SCAN moved their mean barriers by up to 0.7 eV, and the standard errors leave that out.", "A stack has a gap if r²SCAN gives it over 0.3 eV at its one k-point. The others are averaged in, and the mean is unsound if they are the majority.", "By our own rule, a cell is partly crystallised if its cations' strongest Bragg peak is over half a perfect crystal's. Glassy ones have 0.15 to 0.4 of it, and some lie between.", "The hybrid's gaps of these glasses can miss those of real films by about 2 eV either way. Silica's is 9.9 eV against a measured 8.9 (Afanas'ev and Stesmans, 2000)."], "this_stack": {"electron_barrier_ev": 1.069, "hole_barrier_ev": 2.181, "r2scan_gap_at_one_k_point_ev": 2.309}, "mean_of_all_stacks": {"electron_barrier_ev": 0.908, "hole_barrier_ev": 2.342, "percent_with_a_gap": 100.0}, "partly_crystallised": false, "strongest_bragg_peak_of_the_cations": 0.429, "mean_atom_of_the_channel_faces": {"bonds_to_insulator_anions": 2.0, "bonds_to_insulator_cations": 0.0, "bonds_along_the_face": 0.0, "share_with_under_four_bonds": 0.0}, "largest_force_left_ev_angstrom": 0.079, "quench_ps": 13.8, "structure_from_learned_potential": {"lattice_angstrom": [[10.9, 0.0, 0.0], [0.0, 10.9, 0.0], [0.0, 0.0, 31.017]], "sites_fractional": [["Ga", 0.9829, 0.9817, 0.4466], ["Ga", 0.2797, 0.2696, 0.4386], ["Ga", 0.9718, 0.4806, 0.4338], ["Ga", 0.2568, 0.7794, 0.4444], ["Ga", 0.4964, 0.973, 0.4422], ["Ga", 0.7637, 0.2584, 0.4418], ["Ga", 0.4866, 0.4846, 0.4418], ["Ga", 0.7786, 0.7579, 0.4371], ["P", 0.1261, 0.3731, 0.3971], ["P", 0.3867, 0.1221, 0.398], ["P", 0.125, 0.8854, 0.3976], ["P", 0.3756, 0.635, 0.4012], ["P", 0.6282, 0.3753, 0.3975], ["P", 0.8738, 0.1182, 0.3991], ["P", 0.6341, 0.8745, 0.3951], ["P", 0.8741, 0.6225, 0.3905], ["Ga", 0.0004, 0.2469, 0.3533], ["Ga", 0.2539, 0.0052, 0.353], ["Ga", 0.0061, 0.7546, 0.3516], ["Ga", 0.2516, 0.5061, 0.3545], ["Ga", 0.5043, 0.2495, 0.3527], ["Ga", 0.7496, 0.0033, 0.3514], ["Ga", 0.5009, 0.75, 0.3532], ["Ga", 0.7446, 0.4969, 0.3502], ["P", 0.125, 0.125, 0.3075], ["P", 0.375, 0.375, 0.3075], ["P", 0.125, 0.625, 0.3075], ["P", 0.375, 0.875, 0.3075], ["P", 0.625, 0.125, 0.3075], ["P", 0.875, 0.375, 0.3075], ["P", 0.625, 0.625, 0.3075], ["P", 0.875, 0.875, 0.3075], ["Ga", 0.0, 0.0, 0.2636], ["Ga", 0.25, 0.25, 0.2636], ["Ga", 0.0, 0.5, 0.2636], ["Ga", 0.25, 0.75, 0.2636], ["Ga", 0.5, 0.0, 0.2636], ["Ga", 0.75, 0.25, 0.2636], ["Ga", 0.5, 0.5, 0.2636], ["Ga", 0.75, 0.75, 0.2636], ["P", 0.125, 0.375, 0.2196], ["P", 0.375, 0.125, 0.2196], ["P", 0.125, 0.875, 0.2196], ["P", 0.375, 0.625, 0.2196], ["P", 0.625, 0.375, 0.2196], ["P", 0.875, 0.125, 0.2196], ["P", 0.625, 0.875, 0.2196], ["P", 0.875, 0.625, 0.2196], ["Ga", 0.0, 0.25, 0.1757], ["Ga", 0.25, 0.0, 0.1757], ["Ga", 0.0, 0.75, 0.1757], ["Ga", 0.25, 0.5, 0.1757], ["Ga", 0.5, 0.25, 0.1757], ["Ga", 0.75, 0.0, 0.1757], ["Ga", 0.5, 0.75, 0.1757], ["Ga", 0.75, 0.5, 0.1757], ["P", 0.125, 0.125, 0.1318], ["P", 0.375, 0.375, 0.1318], ["P", 0.125, 0.625, 0.1318], ["P", 0.375, 0.875, 0.1318], ["P", 0.625, 0.125, 0.1318], ["P", 0.875, 0.375, 0.1318], ["P", 0.625, 0.625, 0.1318], ["P", 0.875, 0.875, 0.1318], ["Ga", 0.0077, 0.9939, 0.0874], ["Ga", 0.2527, 0.2478, 0.0877], ["Ga", 0.9948, 0.5021, 0.0874], ["Ga", 0.2491, 0.7535, 0.0881], ["Ga", 0.5003, 0.9996, 0.0881], ["Ga", 0.7515, 0.2509, 0.0874], ["Ga", 0.5005, 0.4978, 0.0883], ["Ga", 0.7556, 0.7456, 0.0876], ["P", 0.126, 0.3767, 0.0476], ["P", 0.3781, 0.1225, 0.0413], ["P", 0.1309, 0.8734, 0.0396], ["P", 0.3754, 0.6266, 0.0476], ["P", 0.6252, 0.3773, 0.0419], ["P", 0.8807, 0.1198, 0.0461], ["P", 0.6265, 0.8702, 0.0461], ["P", 0.8756, 0.6266, 0.039], ["Ga", 0.0074, 0.2482, 0.0064], ["Ga", 0.277, 0.9798, 0.9963], ["Ga", 0.0305, 0.7252, 0.9945], ["Ga", 0.2367, 0.5164, 0.006], ["Ga", 0.5252, 0.2278, 0.0005], ["Ga", 0.7492, 0.9986, 0.0057], ["Ga", 0.4988, 0.7462, 0.0039], ["Ga", 0.719, 0.5283, 0.9981], ["O", 0.6281, 0.3784, 0.77], ["Zr", 0.4008, 0.9468, 0.5363], ["O", 0.0004, 0.0625, 0.8047], ["O", 0.1, 0.911, 0.7169], ["O", 0.4988, 0.2454, 0.9401], ["O", 0.063, 0.6241, 0.7229], ["Ta", 0.6443, 0.32, 0.8259], ["O", 0.7752, 0.9578, 0.9486], ["O", 0.6988, 0.1514, 0.8097], ["O", 0.2721, 0.0251, 0.9378], ["Ta", 0.3883, 0.3647, 0.9202], ["Zr", 0.6628, 0.0821, 0.9162], ["O", 0.3933, 0.8555, 0.9733], ["O", 0.5307, 0.5473, 0.5904], ["O", 0.8847, 0.8286, 0.7366], ["Zr", 0.6215, 0.6068, 0.9047], ["Ta", 0.7615, 0.732, 0.7575], ["O", 0.2318, 0.1986, 0.489], ["Ta", 0.1475, 0.4802, 0.595], ["O", 0.2904, 0.5951, 0.7383], ["Zr", 0.9235, 0.9769, 0.6964], ["O", 0.0883, 0.1318, 0.5937], ["O", 0.7832, 0.3818, 0.6735], ["O", 0.0465, 0.8211, 0.5669], ["O", 0.7846, 0.0829, 0.7236], ["O", 0.9728, 0.1565, 0.6702], ["O", 0.155, 0.7391, 0.4901], ["O", 0.7599, 0.7313, 0.895], ["O", 0.3302, 0.8265, 0.7219], ["O", 0.9784, 0.3932, 0.621], ["Zr", 0.8638, 0.8043, 0.6088], ["O", 0.5039, 0.4955, 0.6885], ["O", 0.231, 0.027, 0.5445], ["O", 0.4594, 0.739, 0.6512], ["O", 0.877, 0.654, 0.6407], ["O", 0.2387, 0.3004, 0.9012], ["O", 0.4937, 0.7483, 0.9013], ["Zr", 0.6624, 0.4684, 0.7142], ["O", 0.0462, 0.0169, 0.8898], ["Ta", 0.0031, 0.7211, 0.5181], ["Ta", 0.1174, 0.1622, 0.53], ["O", 0.7116, 0.1323, 0.6213], ["O", 0.6734, 0.7327, 0.4799], ["O", 0.5612, 0.9893, 0.4978], ["Ta", 0.8795, 0.8538, 0.8998], ["O", 0.6019, 0.6404, 0.9732], ["Zr", 0.3328, 0.0311, 0.7144], ["O", 0.0236, 0.5706, 0.558], ["O", 0.5328, 0.0294, 0.5772], ["O", 0.7327, 0.4765, 0.9406], ["Zr", 0.9195, 0.4241, 0.5303], ["Zr", 0.9585, 0.5253, 0.6753], ["O", 0.4661, 0.497, 0.8954], ["Ta", 0.166, 0.7633, 0.7362], ["O", 0.8128, 0.6627, 0.8083], ["Zr", 0.1274, 0.9418, 0.8308], ["O", 0.4641, 0.1252, 0.7662], ["O", 0.6991, 0.201, 0.4921], ["Ta", 0.5985, 0.4505, 0.5489], ["O", 0.959, 0.569, 0.4849], ["Ta", 0.337, 0.1785, 0.8061], ["O", 0.9811, 0.2399, 0.8918], ["O", 0.7778, 0.9091, 0.6614], ["Zr", 0.8555, 0.2542, 0.6328], ["O", 0.122, 0.5739, 0.6433], ["O", 0.255, 0.0383, 0.7782], ["Ta", 0.8582, 0.3634, 0.9141], ["Zr", 0.8839, 0.1431, 0.8405], ["Zr", 0.1553, 0.2199, 0.6589], ["O", 0.238, 0.034, 0.6549], ["Zr", 0.1536, 0.9521, 0.6025], ["O", 0.9166, 0.8333, 0.469], ["O", 0.1056, 0.1643, 0.9691], ["O", 0.058, 0.4866, 0.7975], ["O", 0.6033, 0.6528, 0.7399], ["O", 0.2294, 0.3417, 0.6193], ["O", 0.5224, 0.0084, 0.694], ["O", 0.6602, 0.8735, 0.772], ["O", 0.0815, 0.3772, 0.7024], ["O", 0.7939, 0.0063, 0.8733], ["O", 0.7298, 0.2464, 0.8922], ["Ta", 0.1474, 0.1432, 0.9111], ["O", 0.3608, 0.8948, 0.4699], ["O", 0.48, 0.2659, 0.8406], ["O", 0.8834, 0.3608, 0.4669], ["O", 0.9689, 0.8026, 0.9474], ["O", 0.8168, 0.5756, 0.7251], ["O", 0.0065, 0.0763, 0.4963], ["O", 0.5731, 0.2853, 0.5622], ["O", 0.5611, 0.5042, 0.4946], ["O", 0.2625, 0.3188, 0.7874], ["O", 0.9079, 0.337, 0.9695], ["O", 0.1545, 0.7864, 0.7937], ["O", 0.0824, 0.3367, 0.5425], ["O", 0.3648, 0.3916, 0.461], ["Zr", 0.1716, 0.4536, 0.7498], ["O", 0.1387, 0.6138, 0.9755], ["Zr", 0.9014, 0.5072, 0.8255], ["O", 0.774, 0.9948, 0.5467], ["O", 0.4887, 0.7811, 0.5411], ["O", 0.6841, 0.4735, 0.8551], ["O", 0.2725, 0.8664, 0.8689], ["O", 0.2441, 0.1106, 0.8543], ["Zr", 0.6365, 0.0444, 0.7538], ["Ta", 0.3941, 0.8853, 0.9086], ["Ta", 0.6912, 0.1463, 0.5489], ["O", 0.9824, 0.8257, 0.8536], ["O", 0.8367, 0.7451, 0.5451], ["O", 0.6696, 0.8231, 0.5987], ["O", 0.2736, 0.2037, 0.7073], ["O", 0.643, 0.1165, 0.9821], ["O", 0.9974, 0.9142, 0.6387], ["Zr", 0.4126, 0.6921, 0.5916], ["O", 0.7635, 0.4832, 0.5562], ["O", 0.8348, 0.2491, 0.5637], ["O", 0.8439, 0.3299, 0.822], ["O", 0.9381, 0.4957, 0.8879], ["Zr", 0.4431, 0.6626, 0.7075], ["Zr", 0.6716, 0.8399, 0.5302], ["Zr", 0.6189, 0.9754, 0.6353], ["O", 0.2796, 0.5739, 0.5753], ["O", 0.3135, 0.8564, 0.5897], ["O", 0.3439, 0.4225, 0.973], ["O", 0.5103, 0.0054, 0.894]]}, "structure_after_r2scan": {"lattice_angstrom": [[10.9, 0.0, 0.0], [0.0, 10.9, 0.0], [0.0, 0.0, 31.017]], "sites_fractional": [["Ga", 0.981, 0.9777, 0.4457], ["Ga", 0.2753, 0.2683, 0.4367], ["Ga", 0.9691, 0.4801, 0.4326], ["Ga", 0.2545, 0.7774, 0.4445], ["Ga", 0.4948, 0.9719, 0.4425], ["Ga", 0.7631, 0.2563, 0.44], ["Ga", 0.4843, 0.4825, 0.4403], ["Ga", 0.775, 0.7571, 0.4369], ["P", 0.1243, 0.3741, 0.3961], ["P", 0.3858, 0.1203, 0.3977], ["P", 0.1243, 0.8837, 0.3972], ["P", 0.3744, 0.6345, 0.401], ["P", 0.6275, 0.3743, 0.3966], ["P", 0.8745, 0.1166, 0.3981], ["P", 0.6329, 0.875, 0.3951], ["P", 0.8718, 0.623, 0.3899], ["Ga", 0.9997, 0.2465, 0.3528], ["Ga", 0.2532, 0.004, 0.3527], ["Ga", 0.005, 0.7537, 0.3514], ["Ga", 0.2515, 0.5058, 0.354], ["Ga", 0.503, 0.2484, 0.3524], ["Ga", 0.7491, 0.0025, 0.351], ["Ga", 0.5004, 0.7497, 0.3532], ["Ga", 0.7442, 0.4963, 0.3497], ["P", 0.125, 0.125, 0.3075], ["P", 0.375, 0.375, 0.3075], ["P", 0.125, 0.625, 0.3075], ["P", 0.375, 0.875, 0.3075], ["P", 0.625, 0.125, 0.3075], ["P", 0.875, 0.375, 0.3075], ["P", 0.625, 0.625, 0.3075], ["P", 0.875, 0.875, 0.3075], ["Ga", 0.0, 0.0, 0.2636], ["Ga", 0.25, 0.25, 0.2636], ["Ga", 0.0, 0.5, 0.2636], ["Ga", 0.25, 0.75, 0.2636], ["Ga", 0.5, 0.0, 0.2636], ["Ga", 0.75, 0.25, 0.2636], ["Ga", 0.5, 0.5, 0.2636], ["Ga", 0.75, 0.75, 0.2636], ["P", 0.125, 0.375, 0.2196], ["P", 0.375, 0.125, 0.2196], ["P", 0.125, 0.875, 0.2196], ["P", 0.375, 0.625, 0.2196], ["P", 0.625, 0.375, 0.2196], ["P", 0.875, 0.125, 0.2196], ["P", 0.625, 0.875, 0.2196], ["P", 0.875, 0.625, 0.2196], ["Ga", 0.0, 0.25, 0.1757], ["Ga", 0.25, 0.0, 0.1757], ["Ga", 0.0, 0.75, 0.1757], ["Ga", 0.25, 0.5, 0.1757], ["Ga", 0.5, 0.25, 0.1757], ["Ga", 0.75, 0.0, 0.1757], ["Ga", 0.5, 0.75, 0.1757], ["Ga", 0.75, 0.5, 0.1757], ["P", 0.125, 0.125, 0.1318], ["P", 0.375, 0.375, 0.1318], ["P", 0.125, 0.625, 0.1318], ["P", 0.375, 0.875, 0.1318], ["P", 0.625, 0.125, 0.1318], ["P", 0.875, 0.375, 0.1318], ["P", 0.625, 0.625, 0.1318], ["P", 0.875, 0.875, 0.1318], ["Ga", 0.0054, 0.9959, 0.0872], ["Ga", 0.2512, 0.2484, 0.0873], ["Ga", 0.9937, 0.5024, 0.087], ["Ga", 0.2474, 0.7547, 0.0881], ["Ga", 0.4993, 0.9998, 0.0877], ["Ga", 0.7502, 0.2511, 0.0872], ["Ga", 0.4997, 0.498, 0.0882], ["Ga", 0.754, 0.7461, 0.0873], ["P", 0.1235, 0.3762, 0.0462], ["P", 0.3747, 0.1209, 0.0403], ["P", 0.1269, 0.873, 0.0392], ["P", 0.3734, 0.6268, 0.0475], ["P", 0.6224, 0.376, 0.041], ["P", 0.8777, 0.1204, 0.0451], ["P", 0.6238, 0.8693, 0.0451], ["P", 0.872, 0.6254, 0.038], ["Ga", 0.0019, 0.2498, 0.0044], ["Ga", 0.2717, 0.9776, 0.9952], ["Ga", 0.0258, 0.7254, 0.9939], ["Ga", 0.2327, 0.5197, 0.0057], ["Ga", 0.5225, 0.2255, 0.9996], ["Ga", 0.7467, 0.9977, 0.0044], ["Ga", 0.4955, 0.7447, 0.0025], ["Ga", 0.7148, 0.5263, 0.9966], ["O", 0.6353, 0.3699, 0.7686], ["Zr", 0.3975, 0.9422, 0.5365], ["O", 0.9938, 0.0529, 0.8005], ["O", 0.1123, 0.9113, 0.7168], ["O", 0.4916, 0.2433, 0.9393], ["O", 0.0679, 0.6193, 0.719], ["Ta", 0.6465, 0.3079, 0.8244], ["O", 0.769, 0.9539, 0.9471], ["O", 0.6991, 0.1411, 0.8079], ["O", 0.2617, 0.0193, 0.9362], ["Ta", 0.3819, 0.3639, 0.9204], ["Zr", 0.6557, 0.0775, 0.915], ["O", 0.3875, 0.8534, 0.9723], ["O", 0.5214, 0.5405, 0.5877], ["O", 0.8923, 0.8154, 0.7331], ["Zr", 0.6146, 0.6011, 0.9034], ["Ta", 0.7663, 0.7217, 0.7541], ["O", 0.2173, 0.1952, 0.485], ["Ta", 0.1429, 0.4662, 0.5917], ["O", 0.289, 0.5859, 0.7408], ["Zr", 0.9279, 0.9726, 0.6967], ["O", 0.0752, 0.1248, 0.5927], ["O", 0.7851, 0.3748, 0.6704], ["O", 0.0384, 0.8193, 0.566], ["O", 0.7817, 0.0723, 0.7222], ["O", 0.9731, 0.1496, 0.6697], ["O", 0.1493, 0.7365, 0.4891], ["O", 0.7528, 0.7249, 0.8938], ["O", 0.3327, 0.8139, 0.723], ["O", 0.9768, 0.3869, 0.6186], ["Zr", 0.8626, 0.7987, 0.609], ["O", 0.4987, 0.4743, 0.6918], ["O", 0.2331, 0.0332, 0.5454], ["O", 0.419, 0.7042, 0.6487], ["O", 0.874, 0.6476, 0.6412], ["O", 0.2321, 0.2979, 0.9019], ["O", 0.4856, 0.7423, 0.9005], ["Zr", 0.6668, 0.4578, 0.712], ["O", 0.0353, 0.0224, 0.8849], ["Ta", 0.9971, 0.7182, 0.5171], ["Ta", 0.112, 0.1568, 0.5288], ["O", 0.7078, 0.1342, 0.619], ["O", 0.669, 0.7313, 0.4794], ["O", 0.5589, 0.985, 0.4984], ["Ta", 0.8709, 0.848, 0.8991], ["O", 0.5964, 0.6373, 0.9715], ["Zr", 0.326, 0.0164, 0.7139], ["O", 0.0174, 0.565, 0.5562], ["O", 0.5275, 0.0207, 0.5774], ["O", 0.7258, 0.4732, 0.939], ["Zr", 0.9139, 0.422, 0.5286], ["Zr", 0.9618, 0.5185, 0.6736], ["O", 0.4626, 0.4889, 0.8924], ["Ta", 0.1669, 0.7565, 0.7361], ["O", 0.8048, 0.6582, 0.807], ["Zr", 0.124, 0.9368, 0.8289], ["O", 0.459, 0.1081, 0.7644], ["O", 0.6994, 0.1908, 0.4892], ["Ta", 0.5925, 0.4428, 0.5471], ["O", 0.9506, 0.5686, 0.4835], ["Ta", 0.3359, 0.1691, 0.8051], ["O", 0.9782, 0.2395, 0.891], ["O", 0.7839, 0.9132, 0.6587], ["Zr", 0.8572, 0.2458, 0.6301], ["O", 0.1228, 0.565, 0.639], ["O", 0.2525, 0.0258, 0.7789], ["Ta", 0.8513, 0.3615, 0.9116], ["Zr", 0.8874, 0.1317, 0.8408], ["Zr", 0.1551, 0.2121, 0.6585], ["O", 0.24, 0.0276, 0.652], ["Zr", 0.148, 0.9477, 0.6016], ["O", 0.9135, 0.8298, 0.4683], ["O", 0.0975, 0.1597, 0.9679], ["O", 0.0484, 0.478, 0.7941], ["O", 0.616, 0.6496, 0.7278], ["O", 0.2274, 0.3304, 0.6171], ["O", 0.5208, 0.9963, 0.6919], ["O", 0.6628, 0.8607, 0.7688], ["O", 0.0858, 0.3711, 0.7], ["O", 0.7861, 0.9996, 0.8719], ["O", 0.7253, 0.2395, 0.8905], ["Ta", 0.1409, 0.1422, 0.91], ["O", 0.3585, 0.8936, 0.4695], ["O", 0.4804, 0.2534, 0.837], ["O", 0.8819, 0.3589, 0.4651], ["O", 0.9638, 0.8017, 0.9464], ["O", 0.8267, 0.5571, 0.7273], ["O", 0.0015, 0.0678, 0.4962], ["O", 0.5681, 0.276, 0.5584], ["O", 0.5609, 0.4988, 0.4929], ["O", 0.2616, 0.3093, 0.786], ["O", 0.9031, 0.3379, 0.967], ["O", 0.1469, 0.7778, 0.7933], ["O", 0.0772, 0.3326, 0.5409], ["O", 0.364, 0.3872, 0.4593], ["Zr", 0.1706, 0.4434, 0.7499], ["O", 0.1368, 0.6172, 0.9743], ["Zr", 0.8919, 0.4996, 0.8223], ["O", 0.7683, 0.9878, 0.5479], ["O", 0.4842, 0.7743, 0.541], ["O", 0.6859, 0.4633, 0.8537], ["O", 0.2663, 0.8627, 0.8676], ["O", 0.2392, 0.1092, 0.8533], ["Zr", 0.6346, 0.0326, 0.7526], ["Ta", 0.3871, 0.88, 0.9078], ["Ta", 0.6897, 0.1413, 0.5465], ["O", 0.9753, 0.8246, 0.853], ["O", 0.8312, 0.7395, 0.5451], ["O", 0.666, 0.8165, 0.6005], ["O", 0.2666, 0.1889, 0.7082], ["O", 0.6406, 0.1152, 0.9803], ["O", 0.0024, 0.9008, 0.6405], ["Zr", 0.393, 0.6765, 0.5869], ["O", 0.7573, 0.4753, 0.5551], ["O", 0.8333, 0.2432, 0.5607], ["O", 0.8438, 0.3181, 0.8217], ["O", 0.9317, 0.4917, 0.8845], ["Zr", 0.4382, 0.6438, 0.7062], ["Zr", 0.6659, 0.8321, 0.5313], ["Zr", 0.6203, 0.9751, 0.6344], ["O", 0.2716, 0.5533, 0.566], ["O", 0.2995, 0.8438, 0.5848], ["O", 0.3418, 0.4287, 0.9722], ["O", 0.5026, 0.0001, 0.8931]]}, "definitions": "The barrier for holes is the channel's valence edge less the insulator's, and that for electrons is the insulator's conduction edge less the channel's. By our own rule, the glass's valence edge passes over one filled level for every 20 anions, which in oxides usually puts it 0.2 to 0.7 eV under the highest, and with nitrogen can put it further. Its conduction edge passes over up to as many empty levels that are spread over fewer than ten atoms.", "run_times": ["r²SCAN and HSE06 on the channel's crystal in our DFT code (8 atoms): 15 s on 16 vCPUs (AMD EPYC).", "melt, quench and vibrations of the glass with PET-MAD, 6 runs (96 atoms): 2,016 to 2,925 s each on 4 vCPUs (AMD EPYC).", "r²SCAN relaxation of the glass in our DFT code, 6 runs (96 atoms): 234 to 653 s each on 16 vCPUs (AMD EPYC, Intel Xeon).", "levels of the glass in our DFT code, once with HSE06 and twice with dielectric-dependent PBE0, 6 runs (96 atoms): 194 to 673 s each on 16 vCPUs (AMD EPYC, Intel Xeon).", "melt and quench of the insulator on the channel with PET-MAD, 10 runs (212 atoms): 837 to 1,239 s each on 16 vCPUs (AMD EPYC).", "r²SCAN relaxation of the stack in our DFT code, 10 runs (212 atoms): 173 to 340 s each on 16 vCPUs (AMD EPYC, Intel Xeon)."]}